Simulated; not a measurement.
{"formula": "TmTe", "space_group": "Fm-3m", "property": "the gap and the moments in a hybrid functional", "method": {"name": "a hybrid functional, starting from the crystal as relaxed in r²SCAN+U (U = 5 eV on Tm)", "program": "dft", "settings": {"hybrid": "PBE0"}, "run_in": "PBE0", "as_run": ["The DFT code calculated the crystal as relaxed in r²SCAN+U, with no atom moved and in its magnetic order, in PBE0, which has 25% exact exchange at every range, with the rest of exchange and correlation from PBE."], "in_general": "Bands and any moments are made self-consistent in the hybrid from the ground state's magnetic order, with atoms held and without spin–orbit coupling. The less a crystal screens, the more exact exchange it needs. In our tests against 125 nonmagnetic solids' measured gaps, HSE06 was mostly nearer where PBE0 gave under 5 eV, which averaged 0.5 too wide. PBE0 was nearer above. Beyond 6.5 eV both fell short. The DFT code gives the levels and the moments, and our own scripts find the band edges among them.", "caveats": ["Spin–orbit coupling, which is left out, may narrow this gap. In our tests on 257 tellurides, pooled over methods from PBE and r²SCAN to hybrids and G₀W₀, it took 0.2 eV off the gap in the median, and up to 0.6.", "Its ground states have the 4f electrons of Tm in the valence, without multiplets, so a moment is a spin moment alone. The real Tm²⁺ ion also has a larger orbital moment."]}, "notes": ["The DFT code calculated the crystal as relaxed in r²SCAN+U, with no atom moved and in its magnetic order, in PBE0, which has 25% exact exchange at every range, with the rest of exchange and correlation from PBE."], "values": {"band_gap_by_PBE0_in_eV": 1.24}, "structure": {"cell": {"a": 6.372}, "sites": [["Tm", "4a", 0, 0, 0], ["Te", "4b", 0.5, 0.5, 0.5]], "relaxed_in": "r²SCAN+U (U = 5 eV on Tm)", "starting_structure": "a measured one from the Crystallography Open Database"}, "notes_on_the_results": {"notes": ["Band gap (PBE0): 1.24 eV, from the top of the valence bands at Γ in the minority spin to the bottom of the conduction bands at X in the other. The least direct gap within one spin is 1.62 eV, at X. Spin–orbit coupling, which is left out, may narrow this gap. In our tests on 257 tellurides, pooled over methods from PBE and r²SCAN to hybrids and G₀W₀, it took 0.2 eV off the gap in the median, and up to 0.6. r²SCAN+U's own gap is 0.45 eV, and its least direct gap within one spin is 0.90 eV.", "Moments in PBE0: Tm 1.01 (1.01 before) μB, with a net moment of 1.00 μB per formula unit."]}, "run_times": {"this_calculation": ["PBE0 single point (2 atoms, 5×5×5 k-mesh, spin-polarised): 21 s on 16 vCPUs (Intel Xeon).", "PBE0 single point with band energies (2 atoms, 5×5×5 k-mesh, bands at 3 k-points, spin-polarised): 48 s on 16 vCPUs (Intel Xeon).", "Together these used 18 vCPU-minutes."]}}